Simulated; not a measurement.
{"formula": "CuAl3As2Se2", "space_group": "P-4m2", "property": "point defect", "of": {"defect": "Mg on Al's site", "site": ["Al", "2f", 0.5, 0.5, 0.2469]}, "method": {"name": "HSE06 supercell at one k-point, with the atoms held where r²SCAN left them after a search in PBEsol, and corrected for its size", "program": "VASP 6.6.1, with our DFT code for the band gap and the permittivities, and pydefect 0.10.1 for the correction", "known_error": "Only two deep acceptors' levels were checked, which were 0.06 and 0.13 eV deeper than measured."}, "notes": ["Charges from +1 to −1 were calculated, in a supercell of 64 atoms whose images lie 11.2 Å apart. There, at one mean-value k-point, away from Γ, VASP relaxed nine defect structures with PBEsol, and then, with r²SCAN, the best at each charge that the defect held. A relaxation stops, often at its first step in the second functional, once it is predicted to gain under 4 meV more in the first or 8 meV in the second, and that gain is counted. One that runs out of steps may have up to 50 meV left. The size correction (after Kumagai and Oba) uses a static permittivity of 9.4 to 9.7 by axis. Of two sites it is on the one that is lowest at a charge of −1, by 0.34 eV in PBEsol. Its other charges were started only there, and on another site its levels may differ.", "Only the nearest neighbours are listed, so longer bonds may be left out.", "A shallow level's depth isn't the hybrid's own, since the model takes its mass and permittivity from the study in r²SCAN.", "The remaining notes are on the crystal's structure and ground state.", "r²SCAN puts Cu's and Ag's filled d levels too high, so such a compound's gap is typically 0.6 to 1.1 eV too narrow, and can close."], "caution": "Some of these results are doubtful; see the notes after them.", "structure": {"cell": {"a": 3.972, "c": 11.271}, "sites": [["Cu", "1a", 0, 0, 0], ["Al", "1d", 0, 0, 0.5], ["Al", "2f", 0.5, 0.5, 0.2469], ["As", "2g", 0, 0.5, 0.3728], ["Se", "2g", 0, 0.5, 0.8779]], "relaxed_in": "r²SCAN", "starting_structure": "a calculated one, made by putting other elements into a structure from the Materials Project or the Crystallography Open Database and relaxing it with the learned potential PET-OMat"}, "values": {"host_band_gap_eV": 2.03, "stable_charges": [0, -1], "transition_levels": [{"charges": "0/-1", "above_valence_band_eV": 0.14, "below_conduction_band_eV": 1.89, "kind": "shallow acceptor"}]}, "ground_state": {"method": "r²SCAN", "program": "our DFT code", "energy_above_hull_meV_per_atom": 10, "magnetic_order": "none"}, "notes_on_the_results": {"notes": ["VASP then ran HSE06 on two of the defect's structures and on the perfect cell, with the atoms held. Those are the states that were stable in r²SCAN or might become so, and the hybrid hasn't tested any other charge. The valence-band top is the perfect cell's highest level, moved by r²SCAN's step from its k-point to the true top, and the gap of 2.0 eV is HSE06's by our DFT code.", "As the Fermi level rises through the gap, the defect's charge goes from 0 to −1. (0/−1) is shallow: no deeper state of its hole was found, and a hydrogen-like model with a calculated band mass of 0.93 free-electron masses binds it by roughly 0.14 eV. No positive state was found to be stable in the gap.", "Counting from the valence-band top, the study from r²SCAN's energies, in the same gap, has (0/−1) shallow, about 0.14 eV from the valence-band top by a hydrogen-like model.", "At a charge of −1, it has 2 Se at 2.52 Å and 2 As at 2.56 Å, where Al had 2 Se at 2.43 Å and 2 As at 2.44 Å.", "In HSE06 some of the charge is in a band at a charge of 0, so that state is left out.", "These further numbers aren't settled. A state at a charge of 0 isn't counted, since some of the charge is in a band. If it is counted, then by HSE06's own states, at 0 and −1, (0/−1) lies 0.18 eV above the valence-band top. The energy of so spread a hole depends on the cell. At its one k-point, the perfect crystal's highest filled level lies 0.08 eV below the valence-band top, and the hole gains up to 0.09 eV by exchange with itself."]}, "run_times": {"this_property": ["Our DFT code, r²SCAN single point (8 atoms, 50 k-points): 8 s on 4 vCPUs (AMD EPYC).", "Our DFT code, HSE06 single point with band energies (8 atoms, 147 k-points, bands at 3 k-points): 88 s on 16 vCPUs (AMD EPYC).", "Our DFT code, r²SCAN single point with band energies (8 atoms, 150 k-points, bands at 4 k-points): 13 s on 4 vCPUs (AMD EPYC).", "Our DFT code, r²SCAN DFPT Γ-point phonons, permittivity and Born charges with their ground state (8 atoms, 128 k-points, further k-points of its own for the field's response): 41 s on 16 vCPUs (AMD EPYC).", "pydefect, finite-size charge corrections, 9 runs: 2 to 3 s each on 4 vCPUs, summing to 23 s.", "Its runs, timed or not, include those on the perfect crystal, and the semilocal search for the defect's structures."]}}